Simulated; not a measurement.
{"formula": "Ce2N2H", "space_group": "P-3m1", "property": "optical response and colour of a metal", "method": {"name": "r²SCAN", "program": "dft", "known_error": "In our tests on 21 metals, its reflectance near 633 nm missed the measured one by 4 percentage points in the median, but by 19 to 28 in copper, TiN and AuAl₂, and in an earlier test by 38 in VN."}, "notes": ["The spectrum is that of independent particles, without local fields or spin–orbit coupling. The free electrons' damping isn't calculated, but taken as 0.1 eV. The transitions between bands are smeared by 0.1 eV, and their lifetimes, which would smooth peaks and dips, are left out.", "A reflectance is a flat surface's at normal incidence, and the colour is that of its mirror reflection in daylight. They and ε are means over polarisations. The film is free-standing and has that mean ε, and the sunlight is AM1.5G. The sphere is far smaller than the wavelength, and a value for a range is a mean over photon energy.", "These are the figures of the magnetic order that is given, and can change much with that order. The plasma energy and colour can be far off if the moments are false. Correlation, which makes the electrons of a narrow f band heavier, is left out, so the real plasma energies are probably lower. r²SCAN misplaces the f levels of Ce, so the transitions from or to them are unreliable.", "The lowest plasmon is taken as the first energy at which ε₁ rises through zero with an ε₂ under 2, or under 5 if that zero is sharp. The strongest peak of energy loss can lie far higher. Over 8 eV ε₁ often grazes zero, so the plasmon can be many eV wide, and another zero could have counted. Its energy hasn't been tested against measurement.", "The remaining notes are on the crystal's structure and ground state.", "r²SCAN leaves the 4f electron of trivalent Ce at the Fermi level, which can make an insulator a metal. A partly filled 4f shell has several states in r²SCAN, and a calculation can end in one that is up to 0.1 eV per atom above the lowest.", "r²SCAN can give a metal moments that are too large, or that the real one lacks, and can choose the wrong order."], "caution": "The crystal's structure or ground state is in some doubt; see the notes after the results.", "structure": {"cell": {"a": 3.986, "c": 5.632}, "sites": [["Ce", "2d", "1/3", "2/3", 0.2602], ["N", "2d", "1/3", "2/3", 0.6699], ["H", "1a", 0, 0, 0]], "relaxed_in": "r²SCAN", "starting_structure": "a calculated one, made by putting other elements into a structure from the Materials Project or the Crystallography Open Database and relaxing it with the learned potential PET-OMat"}, "values": {"unscreened_plasma_energy_of_free_electrons_eV": 0.58, "least_unscreened_plasma_energy_over_polarisations_eV": 0.41, "polarisation_of_plasmon_and_onset": "across c", "lowest_plasmon_eV": 12.87, "interband_onset_eV": null, "reflectance_percent": {"450 nm": 35, "550 nm": 33, "633 nm": 32, "650 nm": 31}, "permittivity_at_633_nm": {"ε1": 13, "ε2": 1.8}, "interband_ε2": {"0.5 eV": 5.6, "0.75 eV": 2.4, "1 eV": 1.0, "1.25 eV": 1.4, "1.5 eV": 0.9, "2 eV": 2.5, "3 eV": 8.9, "5 eV": 5.3}, "colour_CIELAB": {"L*": 64, "a*": 0, "b*": -2, "C*": 2}, "sunlight_absorbed_by_an_opaque_piece_percent": 72, "daylight_through_a_10_nm_film_percent": 51, "width_of_hyperbolic_range_eV": 0.0, "absorption_of_a_small_sphere_in_water_um2_per_um3": {"400 to 700 nm": 6.3, "700 to 1350 nm": 0.98}, "mean_interband_ε2_from_800_to_2500_nm": 2.0}, "ground_state": {"method": "r²SCAN", "program": "dft", "energy_above_hull_meV_per_atom": 15, "magnetic_order": "ferromagnetic", "kind_of_order_is_decided_in_this_method": false}, "notes_on_the_results": {"notes": ["The free electrons' plasma energy is 0.58 eV (0.6 across c and 0.4 along c). The plasmon is given for light polarised across c, where the crystal conducts best. That polarisation's ε₁ first rises through zero at 0.36 eV, but with an ε₂ of 6.2 that is too damped to count as a plasmon. The lowest zero that is sharp, or has little loss, is the plasmon at 12.87 eV.", "Up to 8 eV, the mean ε₂ of the transitions between bands has local peaks of 2.1 at 1.4 eV, 10 at 3.2 eV and 6.4 at 6.4 eV. For light polarised across c, the ε₂ of the transitions between bands is already over 1 at 0.3 eV, the lowest energy that is looked at, so no onset is given. But it falls under 1 higher up. Counting only energies below 5 eV, it stays there longest from 1.52 eV, and that stretch ends at 1.90 eV. A clear window, in which it stays under 1 just above the plasmon, is looked for only where the plasmon lies under 5 eV.", "The absorption of a small sphere of it in water has no strong, clear peak between 0.5 and 5 eV, but rises to 34 μm² per μm³ by 5 eV. The sphere's plasmon needs ε₁ near −3.5 and a small ε₂.", "From 6.69 eV to 6.98 eV, ε₁ is negative for one polarisation and positive for another, and that is the widest of several such stretches. But to count as hyperbolic it has to be larger in size than ε₂ in both, and no such range is 0.05 eV wide. Within that stretch it comes nearest at 6.76 eV, where ε is 3.0 + 4.4i across c and −0.16 + 7.2i along c.", "The remaining notes are on the crystal's structure and ground state.", "The magnetic order is undecided, since the lowest states are too close to rank with confidence."]}, "run_times": {"this_property": ["r²SCAN single point with independent-particle optics (5 atoms, 1,728 k-points, 49 empty bands, k·p interpolation between the k-points, spin-polarised): 20 min on 4 vCPUs (Intel Xeon)."]}}